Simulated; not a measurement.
{"formula": "CsCrP2Se7", "space_group": "C2", "property": "effective masses", "method": {"name": "r²SCAN+rVV10 without spin–orbit coupling or phonons, as the bare bands' conductivity masses, averaged over each edge's carriers at 300 K", "program": "The DFT code and BoltzTraP2 26.3.1", "known_error": "We have no test on magnets or on bands as narrow as its holes', whose masses depend strongly on the functional, and whose real carriers often hop as small polarons."}, "notes": ["A carrier's mass is the harmonic mean over directions.", "The distance to the next band is the least at one k-point, among the states within 0.1 eV of the edge.", "The moments are held in their order, which a real crystal may have lost at 300 K. Another order, even of nearly the same energy, can halve or double a heavy mass.", "The remaining notes are on the crystal's structure and ground state.", "Without a U, the gap in r²SCAN+rVV10 of a compound with moments on an open d shell can be several times too narrow.", "r²SCAN+rVV10 can choose the wrong magnetic order, or give one to a crystal that really has none."], "structure": {"cell": {"a": 9.108, "b": 10.057, "c": 6.92, "beta": 97.65}, "sites": [["Cs", "2a", 0, 0, 0], ["Cr", "2b", 0, 0.5835, 0.5], ["P", "4c", 0.2005, 0.2339, 0.5754], ["Se", "2b", 0, 0.0952, 0.5], ["Se", "4c", 0.1405, 0.4121, 0.7255], ["Se", "4c", 0.1551, 0.6077, 0.2233], ["Se", "4c", 0.1791, 0.7545, 0.6759]], "relaxed_in": "r²SCAN+rVV10", "starting_structure": "a calculated one from the Open Quantum Materials Database"}, "values": {"electron_mass_mₑ": 1.1, "electron_masses_by_direction_mₑ": {"at 7° from the normal to the bc plane": 0.66, "along b": 1.1, "at 7° from c": 4.7}, "electron_density_of_states_mass_mₑ": 1.7, "effective_density_of_conduction_states_at_300_K_per_cm3": 5.4e+19, "distance_to_the_next_conduction_band_of_its_spin_eV": 0.05, "hole_mass_mₑ": 6.6, "hole_masses_by_direction_mₑ": {"at 8° from a": 3.8, "at 8° from the normal to the ab plane": 9.9, "along b": 11}, "hole_density_of_states_mass_mₑ": 5.3, "effective_density_of_valence_states_at_300_K_per_cm3": 3.1e+20, "distance_to_the_next_valence_band_of_its_spin_eV": 0.03}, "ground_state": {"method": "r²SCAN+rVV10", "program": "dft", "energy_above_hull_meV_per_atom": 0, "magnetic_order": "antiferromagnetic"}, "notes_on_the_results": {"notes": ["The magnetic cell is twice as large as the crystal's primitive cell. That folds the bands, so the next band can be the same one, brought from another wavevector."]}, "run_times": {"this_property": ["r²SCAN+rVV10 single point with band energies, 6 runs (22 atoms, 4×4×4 k-mesh, spin-polarised): from 75 s (bands at 27 k-points) to 6.4 min (bands at 117 k-points) on 16 vCPUs (Intel Xeon), summing to 29 min.", "BoltzTraP2, band interpolation and Boltzmann transport (22 atoms, 20 bands, 560 irreducible k-points): 15 s on 4 vCPUs (AMD EPYC).", "Together these used 7.9 vCPU-hours."]}}